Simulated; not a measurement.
{"film": "amorphous In–Ti oxide (In:Ti = 5:1)", "defect": "an oxygen vacancy", "series": "Oxygen vacancies in amorphous In–Ti oxide (In:Ti = 5:1), from site to site", "method": "Plane-wave PAW DFT in our DFT code, at the one k-point (¼, ¼, ¼) and at the film's own fixed lattice. r²SCAN found the structures, with the middle of a smooth cutoff at 330 eV in the searches and then at 540 eV. HSE06, DD-PBE0 and HISS are single points at those structures, at 510 eV. DD-PBE0 has 1/ε∞ = 0.24 of exact exchange, by the film's calculated ε∞, and HISS is a double range-separated hybrid. An even number of electrons was relaxed without spin, and then tested for a lower magnetic state in r²SCAN, but in the hybrids' single points only at saddles with a narrow gap, and where Ti has about a fifth or more of r²SCAN's highest filled level. \"HSE06, relaxed\" is no single point, but has each structure converged again in HSE06. At each charge DFT relaxed starting structures about the site, and for a full shell that stayed there a learned potential proposed more. The lowest form at the site was taken, which needn't be the lowest in the cell. Where hops were searched, it then settled, step by step, into any lower minimum that it reaches with its electrons kept, either over less than 0.2 eV or, if that minimum is no hop away, by a way no higher than its lowest hop. Values are for the settled form unless they say otherwise. No search was made for single electrons on one or two Ti ions, which r²SCAN may not hold. A vacancy lies at that O site of the perfect film which is left over when all O are matched to those by the least movement, so it can move while trapped electrons stay on some of the same metals. An ionised one often settles at another site, and its main level then includes that move. Annealing, which wasn't done, would let an ionised one find lower sites and the glass close up further about it, and so raise its levels. Where no other start held two electrons, some moved metals or an O by 1 to 3 Å to make room for them, and how fast such a form arises is unknown. A formation energy has the Fermi level at the conduction edge, counts O from ½O₂ and H from ½H₂ at rest, and has Kumagai and Oba's correction for a charge's images. A level (q/q′) is the Fermi level at which those charges tie. Levels are counted from the same method's conduction edge in the perfect cell, with its atoms at rest, so a negative one is in the gap and a positive one in the band. That edge is at Γ, from a 2×2×2 mesh. Electrons that spread over more than a quarter of the atoms are the band's, and give no value. Atoms' shares and charges, lengths and harmonic wavenumbers are r²SCAN's. A free energy adds the ideal gas and three modes for each atom that comes or goes, and no other change in the film's vibrations or edges. To see whether the glass itself had relaxed, each full shell's form was undone, with any missing O put back in the best of up to 25 holes. A form one hop away wasn't, and may include such a gain. It's the end of one of the lowest few hops, and others may end lower. A metal counts as bonded to O and to H within 2.65 and 2.45 Å for In and 2.55 and 2.3 Å for Ti. A bond to O is broken or made if it passes that by 0.15 Å on both sides. Coordinates are in Å from the O, the vacant site, the H or the middle of two H.", "film's_making": "The film is modelled by 6 cubic and periodic cells of 155 atoms, with no surface and no hydrogen of their own. They're fully oxidised (In at +3, Ti at +4), so no cation dopes them, and they have no carriers. A learned potential cooled each from a melt, at 30 K/ps from 1,900 to 700 K, at no pressure. Its cations began mixed at random, and cells so small can't show whether they would separate. 1 more of this film's cells was dropped for beginning to crystallise. r²SCAN relaxed the cells to zero pressure, though a cube keeps a shear stress, mostly of 1 to 2 GPa, and aged them: it put a vacancy (neutral, and +2) or a proton at each O, or a hydride beside each metal atom, relaxed, undid that and relaxed again, and kept forms that were over 0.04 eV lower with no O–O or metal–metal bond. A wider search can still find lower ones. A sputtered or ALD film isn't made so, and its structure may differ.", "known_errors": "A random sample of defects was repeated, across some tens of amorphous oxides of In or Sn with various other cations. At the same structures, 34 r²SCAN levels differed in VASP by 0.03 eV, and 70 formation energies by 0.05 (root mean squares; 2 and 4% of the gap). From each method's conduction edge, 136 levels lay on average 0.53 eV higher in r²SCAN than in the RPA with G₀W₀'s edge, and 0.38 higher in HSE06 (20 and 14% of G₀W₀'s gap). DD-PBE0's and HISS's differed from the RPA's by 2 and 4% of it (root mean squares), though their gaps are 19 and 23% wider. None of those was a one-electron level, or that of a hydroxyl's own search. The following tests are of the same methods in amorphous In–Ga–Zn oxides, and not in this film. At 34 sites r²SCAN's search was repeated with twice the effort and another seed. Of their 60 forms, 49 kept their energy within 0.05 eV. Seven came out lower, by up to 0.4 eV (about 30% of r²SCAN's gap), and four higher, by up to 0.75. Forms in five compositions were relaxed again in cells eight times as large, in r²SCAN at the lower cutoff and with no new search. Some bare vacancies then gave their electrons to the band, and fell by 0.4 to 1.5 eV (30% of r²SCAN's gap or more), so the small cell can hold forms that a film wouldn't. They were all three neutral ones whose filled level lay within 0.3 eV of the conduction edge, three of 13 from there to 0.7, and seven of nine at +1 within 0.6, but none of 13 deeper forms. With electrons kept at the defect, 39 levels moved by 0.05 eV (root mean square; 4% of that gap), and 81 formation energies by 0.06, but 20 others, in which more than five atoms move over 0.5 Å, by 0.18 (15%). Where the ionised vacancy barely stays at its site, how far it settles depends on the search. ", "lab_check": "Nothing that this method gives for defects in this film has been checked against measurements. Against six measured amorphous oxides with Sn or Mg, HSE06's gaps were on average 31% too narrow, and HISS's and DD-PBE0's 12 and 15% off (root mean squares). What follows is of the same method in oxides of In, Ga and Zn alone. We found no measured thermodynamic level or formation energy of this defect in an amorphous film, so those and their trends with composition are unchecked. In crystalline ZnO, each method makes the vacancy deep, with no stable +1 charge, as is observed. Its filled level's depth there was 32% (1.0 eV) less than its absorption peak's energy in HSE06, which misses our bar of 0.8 eV, and 9 to 11% less in DD-PBE0 and HISS. With no bar set, 53 neutral vacancies' filled levels in amorphous InGaZnO₄ were compared with the mean optical depths of states in two sorts of transistor, which were put down to vacancies only by comparison with DFT. On average HSE06's were 17 and 31% too shallow, DD-PBE0's 36 and 13% too deep, and HISS's within 15%. HSE06's gap of amorphous InGaZnO₄ is 21% under measured ones, and DD-PBE0's and HISS's are 8 to 9% over.", "cell": {"atoms": "In50 Ti10 O95", "side_Å": 12.55, "film's_density_g/cm³": 6.37}, "site": "cell 3, site 111 (In3Ti), an O that was chosen at random, apart from its cell's others", "that_O_in_the_perfect_film": {"its_metals_(and_how_many_O_each_has)": "Ti at 2.03 Å (5 O), In at 2.18 Å (6 O), In at 2.22 Å (6 O), In at 2.33 Å (6 O)", "Bader_charge_e": -1.3, "electron's_potential_energy_over_the_mean_at_O_eV": 0.08, "atoms_within_3.5_Å_xyz": "O 0.00 0.00 0.00; Ti -1.69 -1.10 -0.21; In 1.32 -1.67 -0.46; In -1.11 1.92 -0.04; In 1.16 0.64 1.91; O -0.43 -2.52 0.62; O -2.65 0.31 0.35; O 2.28 -1.04 1.32; O -1.72 -1.15 -2.03; O -1.59 1.47 -2.06; O -0.28 2.31 1.93; O -0.21 -0.55 3.06; O 2.31 2.18 0.92; O 0.75 0.42 -3.20; O 0.35 3.35 -0.59; Ti -1.00 0.13 -3.35"}, "cell's_gap_eV": {"r²SCAN": 1.79, "HSE06": 2.72, "DD-PBE0": 3.33, "HISS": 3.63, "HSE06, relaxed": 2.74}, "calculated_static_permittivity_in_the_correction": 18.1, "charges": [{"charge": "+2", "starting_structures": "28, of which 4 went to another place or bonding", "has_settled_at_another_O_site": {"its_metals_(and_how_many_O_each_has)": "In at 2.04 Å (6 O), In at 2.08 Å (5 O), In at 2.10 Å (6 O)", "Bader_charge_e": -1.25, "electron's_potential_energy_over_the_mean_at_O_eV": 0.07}, "from_the_chosen_site_Å": 5.1, "film's_change": {"furthest_move": "O by 2.10 Å", "move_over_0.5_Å": "4 O", "bonds_broken": "4 In–O and 1 Ti–O", "bonds_made": "3 In–O and 1 Ti–O"}, "atoms_within_3.5_Å_xyz": "O 1.14 -0.11 1.30; O -1.35 -0.99 -0.89; In -0.24 -1.78 0.90; In 0.41 1.77 0.94; O 0.90 1.81 -1.13; In -0.30 0.43 -2.26; O 0.90 -2.74 -0.84; O -2.77 0.52 1.33; O -1.97 1.79 -1.65; O -1.12 -1.41 2.84; O 0.68 -1.28 -3.04; Ti 2.93 -0.94 1.37; In -3.30 0.34 -0.67; O -0.58 1.79 2.86; O 3.25 -1.03 -0.41; O 1.83 -2.45 1.61", "formation_energy_eV": {"r²SCAN": 2.89, "HSE06": 2.9, "DD-PBE0": 3.48, "HISS": 3.88, "HSE06, relaxed": 2.95}, "of_which_the_images'_correction_in_r²SCAN_eV": 0.26, "a_lower_form_one_hop_away": {"hop": "the vacancy moves", "barrier_in_r²SCAN_eV": 0.47, "formation_energy_eV": {"r²SCAN": 2.36, "HSE06": 2.48, "DD-PBE0": 3.05, "HISS": 3.56, "HSE06, relaxed": 2.54}}, "formation_energy_at_the_chosen_site,_before_it_settles_eV": {"r²SCAN": 3.41, "HSE06": 3.43, "DD-PBE0": 4.01, "HISS": 4.49}}, {"charge": "+1", "starting_structures": "4, of which 4 gave electrons to the conduction band", "no_form": "r²SCAN found none here, and the hybrids weren't tried."}, {"charge": "0", "starting_structures": "35, of which 10 gave electrons to the conduction band", "trapped_electrons": {"of_the_highest_filled_level": "In with 4 O has 28% (and gains 0.82 e), Ti with 4 O has 5% (and gains 0.07 e)", "closest_of_those_metals": "In–Ti at 3.10 Å, against 3.07 in the perfect film"}, "film's_change": {"furthest_move": "O by 0.51 Å", "move_over_0.5_Å": "1 O", "bonds_broken": "1 Ti–O", "bonds_made": "1 In–O"}, "atoms_within_3.5_Å_xyz": "In 1.27 -1.38 -0.47; Ti -1.83 -1.29 -0.26; In -1.10 1.99 -0.02; O -2.37 0.29 0.34; In 1.28 0.72 2.07; O -0.57 -2.46 0.70; O -1.28 1.47 -2.05; O 2.29 -0.97 1.40; O -1.76 -1.17 -2.08; O -0.23 2.29 1.94; O -0.19 -0.49 3.05; O 2.32 2.27 0.96; O 0.82 0.38 -3.31; O 0.37 3.40 -0.55; Ti -0.94 0.09 -3.37", "trapped_electrons'_Kohn–Sham_level_eV": {"r²SCAN": -0.16, "HSE06": -0.48, "DD-PBE0": -1.05, "HISS": -0.77, "HSE06, relaxed": -0.69}, "formation_energy_eV": {"r²SCAN": 4.14, "HSE06": 3.91, "DD-PBE0": 3.92, "HISS": 4.43, "HSE06, relaxed": 3.89}}], "level_(+2/0)_from_the_conduction_edge_eV": {"r²SCAN": 0.63, "HSE06": 0.5, "DD-PBE0": 0.22, "HISS": 0.28, "HSE06, relaxed": 0.47}, "that_level_with_the_lower_forms_one_hop_away_eV": {"r²SCAN": 0.89, "HSE06": 0.72, "DD-PBE0": 0.44, "HISS": 0.44, "HSE06, relaxed": 0.67}, "stable_charge_at_the_conduction_edge,_before_any_hop": {"r²SCAN": "+2", "HSE06": "+2", "DD-PBE0": "+2", "HISS": "+2", "HSE06, relaxed": "+2"}, "those_methods_agree_on_it": true, "levels_with_every_charge_at_the_chosen_site_eV": {"(+2/0)": {"r²SCAN": 0.36, "HSE06": 0.24, "DD-PBE0": -0.04, "HISS": -0.03}}, "repeats": [{"method": "Exact exchange with RPA correlation in our DFT code, on r²SCAN's orbitals, with a screening cutoff of 200 eV and at the same k-point and structures. The program warns of so coarse a mesh, but in one InGaZnO₄ cell a 2×2×2 one moved a level and two barriers by under 0.01 eV (about 1% of a barrier). The gap and the edge are G₀W₀'s, on r²SCAN, with a 2×2×2 mesh and a screening cutoff of 100 eV, and the images' correction is r²SCAN's.", "cell's_gap_eV": 2.87, "level_(+2/0)_from_the_conduction_edge_eV": 0.2}], "notes": ["At charge 0, in r²SCAN, the highest filled level lies over the conduction edge or within 0.3 eV of it, so in a larger cell the band may take its electrons.", "At charge 0, r²SCAN's search found a way under 0.2 eV high on which it gives electrons to the conduction band."], "note_on_the_runs": "A run of rough relaxations has up to four, with the time of all and the steps of the longest.", "run_times": ["rough r²SCAN relaxations of a search, in our DFT code, 37 runs (154 to 155 atoms): 81 to 2,443 s each on 4 vCPUs (AMD EPYC, Intel Xeon).", "relaxations with a learned potential, and not DFT, 2 runs (154 atoms): 6 s each on one shared H100.", "r²SCAN relaxation and single point, in our DFT code, 5 runs (154 to 155 atoms): 495 to 884 s each on 8 vCPUs (Intel Xeon).", "single points in HSE06, DD-PBE0, HISS, with the search for lower states, in our DFT code, 4 runs (154 to 155 atoms): 41 to 56 s each on one H100.", "HSE06 relaxation and single point, in our DFT code (154 atoms): 1,070 s on 16 vCPUs (AMD EPYC).", "HSE06 relaxation and single point, in our DFT code, 3 runs (154 to 155 atoms): 21 to 27 s each on one H100.", "the molecule O₂ in each method, in our DFT code (2 atoms): 331 s on 8 vCPUs (AMD EPYC 9755).", "r²SCAN force constants by finite differences, in our DFT code (155 atoms): 188 s on 8 vCPUs (AMD EPYC).", "single point with r²SCAN, then GW, in our DFT code (155 atoms): 39 s on one H100.", "single point with r²SCAN, then the RPA, in our DFT code, 2 runs (154 atoms): 82 to 89 s each on one H100.", "single points in r²SCAN, HSE06, DD-PBE0, HISS, with the search for lower states, in our DFT code (155 atoms): 117 s on one H100.", "single points in HSE06, with the search for lower states, in our DFT code (155 atoms): 35 s on one H100."]}